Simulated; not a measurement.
{"formula": "Co2PdPt9", "space_group": "P4/mmm", "property": "magnetic ground state among collinear orders", "method": {"name": "r²SCAN", "program": "dft", "known_error": "On metals of V to Ni other than oxides and halides in our tests, it told rightly whether a magnet has a net moment or is an antiferromagnet in 82 of 96, made strong magnets' net moments 14% too large on average, and gave moments to 13 of 22 that have no magnetic order. Its competing phases and elements may have used any of our builds. Put on one zero, their energies agreed within 0.13 meV per atom in nine of ten, but about one magnetic run in fifty ended in another state."}, "notes": ["The moments are spins alone, and a site's is that within a sphere whose radius is about 0.4 of its atom's shortest bond.", "A label such as Pt1 counts that element's sites, in the structure's order.", "The values with spin–orbit coupling rest on a further run, with no atom moved and the spins started along c. All the others leave it out.", "Moments that are too large can reverse the polarisation's sign, as they do in iron.", "In our tests r²SCAN made most magnetic metals' net moments too large, a few by over half. A weak moment can be several times too large, and even a large one may not be real."], "caution": "Some of these results are doubtful; see the notes after them.", "values": {"magnetic_order": "ferromagnetic", "kind_of_order_is_decided_in_this_method": true, "net_moment_μB_per_formula_unit": 6.91, "magnetisation_T": 0.46, "site_moments_μB": {"Co": 2.31, "Pd": 0.12, "Pt1": 0.26, "Pt2": 0.29, "Pt3": 0.28, "Pt4": 0.25}, "spin_polarisation_at_fermi_level_percent": -12, "with_spin_orbit": {"sizes_of_spin_moments_μB": {"Co": 2.29, "Pt": 0.21}, "net_spin_moment_μB_per_formula_unit": 6.35}, "without_it_on_the_same_k_points": {"sizes_of_spin_moments_μB": {"Co": 2.31, "Pt": 0.21}, "net_spin_moment_μB_per_formula_unit": 6.34}, "list_of_orders": [{"order": "parallel spins", "energy_meV_per_magnetic_atom": 0}, {"order": "spins opposed in none of the Co–Co pairs at 3.89 Å and all at 7.79 Å", "energy_meV_per_magnetic_atom": 29}, {"order": "spins opposed in 2/5 of the Co–Co pairs at 3.89 Å and none at 7.79 Å", "energy_meV_per_magnetic_atom": 37}, {"order": "spins opposed in 1/5 of the Co–Co pairs at 3.89 Å and none at 7.79 Å", "energy_meV_per_magnetic_atom": 39}, {"order": "spins opposed in all of the Co–Co pairs at 3.89 Å and none at 7.79 Å", "energy_meV_per_magnetic_atom": 154}]}, "structure": {"cell": {"a": 3.888, "c": 11.68}, "sites": [["Co", "2g", 0, 0, 0.3334], ["Pd", "1a", 0, 0, 0], ["Pt", "1c", 0.5, 0.5, 0], ["Pt", "2e", 0, 0.5, 0.5], ["Pt", "2h", 0.5, 0.5, 0.3364], ["Pt", "4i", 0, 0.5, 0.1728]], "relaxed_in": "r²SCAN", "starting_structure": "a calculated one from the Alexandria database"}, "ground_state": {"method": "r²SCAN", "program": "dft", "energy_above_hull_meV_per_atom": 0}, "notes_on_the_results": {"notes": ["By their coarse meshes of k-points, the list's energies can be several meV off.", "The polarisation is averaged over about 0.1 eV, and is negative since it favours the minority spin.", "This is the lowest state found from 14 collinear starts. The list's distances and energies, per Co, are from rougher runs with fewer k-points, on the structure relaxed from parallel spins. With the full k-points, and relaxed only where that promised a gain, the best other state lies 25 meV per Co higher. The list leaves out further states, from +42 up."]}}